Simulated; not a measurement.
{"formula": "Ti2Ag", "space_group": "I4/mmm", "property": "phonon spectrum", "method": {"name": "harmonic phonons by finite displacements in r²SCAN", "program": "The DFT code for the forces and phonopy 4.13 for the interpolation, with our own scripts for the force constants and sums", "known_error": "In our tests on crystals that r²SCAN makes metals without moments, the entropy at 298 K was typically 2% from the measured one and at worst 13% too low (13 crystals), the highest optical frequency at Γ, without any longitudinal shift, typically 4% and at worst 14% (14), and the zone's boundary wasn't tested."}, "notes": ["The force constants are from frozen waves at 10 distinct wavevectors, on a superlattice that is at least 8 Å across.", "The electrons are smeared by 0.15 eV, which weakens any anomaly that comes from the Fermi surface.", "On a superlattice under 10 Å across the displacements may be off by 5% or more, since it has few of the long waves on which they rest.", "The sums over the modes are given whether or not the crystal survives to each temperature, and leave out anharmonicity, thermal expansion and the electrons' part.", "The k-points can move a metal's low modes far: in our tests a denser mesh raised one by half in one metal, and made a large imaginary one real in another.", "An instability that the Fermi surface causes between the calculated wavevectors could be missed, as could a weak one to a uniform strain.", "The Debye temperature is that of a Debye spectrum with the same mean frequency, and can lie far from the usual one, which rests on the sound waves.", "The dispersion's lines are in the reciprocal axes of the conventional cell, and run from Γ up to the wave that doubles the primitive cell. A point with * is interpolated, which is least sure for the lowest branches, and can make a real mode imaginary. On a superlattice under 10 Å across, a low mode with * can be off by half or more, as one was in our test of HfVGe.", "Wavevectors q are in the reciprocal axes of the conventional cell."], "values": {"has_imaginary_modes": false, "highest_frequency_cm-1": 296, "optical_frequencies_at_gamma_cm-1": [129, 129, 157, 237, 237, 294], "frequencies_at_zone_boundary_cm-1": {"q = (1/2, 0, 1/2)": [74, 91, 125, 158, 160, 179, 200, 285, 291], "q = (0, 0, 1)": [80, 80, 92, 104, 104, 138, 233, 233, 290], "q = (1/2, 1/2, 0)": [91, 135, 136, 224, 244, 248, 250, 288, 296]}, "dispersion_cm-1": {"(ζ, 0, 0)": {"ζ = 0": [0, 0, 0, 129, 129, 157, 237, 237, 294], "ζ = 1/4*": [72, 87, 109, 128, 135, 181, 209, 274, 285], "ζ = 1/2": [77, 92, 119, 159, 159, 190, 191, 286, 289], "ζ = 3/4*": [70, 71, 82, 130, 152, 197, 208, 267, 281], "ζ = 1": [80, 80, 92, 104, 104, 138, 233, 233, 290]}, "(ζ, ζ, 0)": {"ζ = 0": [0, 0, 0, 129, 129, 157, 237, 237, 294], "ζ = 1/8*": [65, 67, 86, 128, 144, 150, 242, 250, 290], "ζ = 1/4": [85, 102, 109, 122, 192, 218, 253, 272, 279], "ζ = 3/8*": [89, 125, 127, 181, 233, 246, 259, 285, 285], "ζ = 1/2": [91, 135, 136, 224, 244, 248, 250, 288, 296]}, "(0, 0, ζ)": {"ζ = 0": [0, 0, 0, 129, 129, 157, 237, 237, 294], "ζ = 1/4*": [24, 24, 33, 127, 127, 155, 236, 236, 294], "ζ = 1/2": [48, 48, 62, 121, 121, 149, 235, 235, 293], "ζ = 3/4*": [69, 69, 84, 111, 111, 142, 234, 234, 291], "ζ = 1": [80, 80, 92, 104, 104, 138, 233, 233, 290]}}, "density_of_states": {"bin_width_cm-1": 20, "percent_of_modes": [0, 0, 1, 7, 14, 6, 10, 7, 6, 5, 8, 8, 7, 6, 15]}, "mean_frequency_cm-1": 179, "mean_frequency_by_element_cm-1": {"Ti": 217, "Ag": 104}, "debye_temperature_of_the_mean_frequency_K": 344, "widest_gap_cm-1": 0, "zero_point_energy_meV_per_atom": 33.3, "vibrational_free_energy_meV_per_atom": {"50 K": 33, "100 K": 30, "200 K": 12, "298 K": -16, "600 K": -146, "1000 K": -376}, "vibrational_entropy_J_per_K_mol_atoms": {"50 K": 2.9, "100 K": 10.2, "200 K": 23.1, "298 K": 32.0, "600 K": 48.8, "1000 K": 61.4}, "isochoric_heat_capacity_J_per_K_mol_atoms": {"50 K": 6.5, "100 K": 14.9, "200 K": 21.4, "298 K": 23.2, "600 K": 24.5, "1000 K": 24.8}, "isochoric_specific_heat_at_298_K_J_per_g_K": 0.342, "mean_on_site_force_constant_N_per_m": {"Ti": 142, "Ag": 76}, "rms_displacement_along_one_axis_at_298_K_Å": {"Ti": 0.074, "Ag": 0.089}, "rms_displacement_along_one_axis_at_0_K_Å": {"Ti": 0.043, "Ag": 0.04}, "rms_displacement_by_axis_at_298_K_Å": {"Ti": {"c": 0.077, "perpendicular to c": 0.072}, "Ag": {"c": 0.099, "perpendicular to c": 0.084}}}, "structure": {"cell": {"a": 2.936, "c": 11.888}, "sites": [["Ti", "4e", 0, 0, 0.3284], ["Ag", "2a", 0, 0, 0]], "relaxed_in": "r²SCAN", "starting_structure": "a calculated one from the Materials Project"}, "ground_state": {"method": "r²SCAN", "program": "dft", "energy_above_hull_meV_per_atom": 0, "magnetic_order": "none"}, "notes_on_the_results": {"notes": ["The zone's boundary is listed only where a wave doubles the cell. The softest mode there has 86% of its kinetic energy on Ag and 14% on Ti, and moves the atoms mostly along c. Ag moves furthest.", "The spectrum has no gap wider than 6 cm⁻¹."]}, "run_times": {"this_property": ["r²SCAN single point (3 atoms, 3,200 k-points): 15 s on 4 vCPUs (Intel Xeon).", "r²SCAN single point, 24 runs: from 22 s (3 atoms, 3,200 k-points) to 2.8 min (12 atoms, 800 k-points) on 16 vCPUs, summing to 39 min.", "phonopy, phonon spectrum and thermal properties from given force constants (3 atoms): 1 s on 4 vCPUs (Intel Xeon).", "phonopy, phonon density of states from given force constants (3 atoms): 2 s on 4 vCPUs (Intel Xeon).", "phonopy, phonon dispersion from given force constants (3 atoms): 1 s on 4 vCPUs (Intel Xeon).", "Together these used 11 vCPU-hours."]}}